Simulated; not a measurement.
{"formula": "VRh4Zn2Ge", "space_group": "P4/mmm", "property": "plasma frequency and Fermi velocity", "method": {"name": "r²SCAN", "program": "The DFT code and BoltzTraP2 26.3.1", "known_error": "In our tests on 28 metals, its plasma frequencies missed the measured ones by 13% in the median and were mostly too high, most of all in the magnets Fe and FeSn, at 1.7 and 2.6 times the measured."}, "notes": ["BoltzTraP2 interpolated the bands from 1590 irreducible k-points. The sums over the Fermi surface are at 300 K, without spin–orbit coupling. The plasma frequency is Drude's, unscreened. All electrons are taken to have one mean free path λ, which isn't calculated. Correlations that make electrons heavier are left out.", "These are the figures of the magnetic order that is given, and can change much with that order.", "The remaining notes are on the crystal's structure and ground state.", "r²SCAN can give a metal moments that are too large, or that the real one lacks, and can choose the wrong order."], "structure": {"cell": {"a": 4.229, "c": 6.018}, "sites": [["V", "1a", 0, 0, 0], ["Rh", "4i", 0, 0.5, 0.2551], ["Zn", "1b", 0, 0, 0.5], ["Zn", "1c", 0.5, 0.5, 0], ["Ge", "1d", 0.5, 0.5, 0.5]], "relaxed_in": "r²SCAN", "starting_structure": "a calculated one from the Open Quantum Materials Database"}, "values": {"plasma_frequency_eV": 2.17, "rms_fermi_velocity_1e5_m_per_s": 2.98, "resistivity_times_mean_free_path_1e-16_ohm_m2": 34.1, "lowest_plasma_frequency_eV": 2.07, "highest_plasma_frequency_eV": 2.22, "resistivity_times_mean_free_path_along_best_axis_1e-16_ohm_m2": 33.1, "resistivity_times_mean_free_path_along_worst_axis_1e-16_ohm_m2": 36.3}, "ground_state": {"method": "r²SCAN", "program": "dft", "energy_above_hull_meV_per_atom": 27, "magnetic_order": "antiferromagnetic"}, "notes_on_the_results": {"notes": ["The plasma frequency is 2.22 eV in the ab plane and 2.07 along c, with a root mean square of 2.17. On their own k-mesh, these sums have 0.27 states per eV and atom at the Fermi level.", "The resistivity times λ is 33.1 × 10⁻¹⁶ Ω m² in the ab plane and 36.3 along c, with a harmonic mean of 34.1."]}, "run_times": {"this_property": ["r²SCAN single point with band energies, 13 runs (16 atoms, 400 k-points, spin-polarised): from 23 s (bands at 46 k-points) to 80 s (bands at 320 k-points) on 16 vCPUs (AMD EPYC), summing to 14 min.", "BoltzTraP2, band interpolation and Boltzmann transport, 5 runs (16 atoms, 16 bands): from 5 s (278 irreducible k-points) to 21 s (1,590 irreducible k-points) on 4 vCPUs (AMD EPYC), summing to 44 s.", "Together these used 3.7 vCPU-hours."]}}